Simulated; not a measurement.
{"formula": "Bi2TeSe2", "space_group": "Immm", "property": "relaxed structure and formation energy", "method": {"name": "r²SCAN+rVV10", "program": "dft", "known_error": "On compounds with a large volume per atom in our tests, it missed measured formation enthalpies by 0.06 eV per atom and volumes by 1.7% on average. Its competing phases and elements may have used one too. Put on one zero, their energies agreed within 0.13 meV per atom in nine of ten, but about one magnetic run in fifty ended in another state."}, "notes": ["A learned potential took the relaxation's first steps, and DFT finished it. No distortion of lower symmetry was looked for, except any that an order of spins or orbitals brings, so the crystal may be unstable against one.", "The hull is built from a list of measured and predicted phases of these elements, in the same method. Most of those were relaxed by a learned potential and then loosely by DFT, which in a few left the potential's cell as it was.", "Without spin–orbit coupling, which lowers free atoms of Tl, Pb, Bi and Po, the cohesive energy is too high.", "The formation energy is relative to rhombohedral Bi, trigonal Te and trigonal Se.", "Without spin–orbit coupling, the gap in r²SCAN+rVV10 of a compound of Pb, Bi or Po can be far wider than the real one, as it is in PbTe and Bi₂Te₃.", "With spin–orbit coupling a gap in r²SCAN+rVV10 is usually too narrow, so it needn't be nearer the real one than the gap without."], "caution": "Some of these results are doubtful; see the notes after them.", "structure": {"cell": {"a": 4.267, "b": 5.841, "c": 13.392}, "sites": [["Bi", "4i", 0, 0, 0.1681], ["Te", "2b", 0, 0.5, 0.5], ["Se", "4j", 0.5, 0, 0.3177]], "relaxed_in": "r²SCAN+rVV10", "before_relaxation": {"source": "a calculated one from the Alexandria database", "space_group": "Immm", "cell": {"a": 4.326, "b": 5.883, "c": 13.977}, "sites": [["Bi", "4i", 0, 0, 0.1632], ["Te", "2b", 0, 0.5, 0.5], ["Se", "4j", 0.5, 0, 0.306]]}}, "values": {"formation_energy_eV_per_atom": -0.281, "energy_above_hull_meV_per_atom": 110, "cohesive_energy_eV_per_atom": 2.88, "band_gap_eV": 0.48, "gap_is_direct": true, "least_direct_gap_eV": 0.48, "density_g_per_cm3": 7.0, "volume_Å3_per_atom": 33.38, "magnetic_order": "none", "formation_energy_with_spin_orbit_eV_per_atom": -0.184, "band_gap_with_spin_orbit_eV": 0.0, "states_at_fermi_level_with_spin_orbit_per_eV_per_atom": null, "dimensions_of_bonding": 3, "is_polar": false, "nearest_neighbours_Å": {"Bi–Se": 2.93, "Bi–Te": 3.1}, "neighbours": {"Bi": "4 Se at 2.93 Å and 2 Te at 3.10 Å [BiSe₄Te₂ octahedron, angles 87 to 94°]", "Te": "4 Bi at 3.10 Å", "Se": "4 Bi at 2.93 Å"}, "lowest_mixture_of_other_formulas": [{"formula": "Bi2Se3", "space_group": "R-3m", "share_of_atoms": 0.5, "formation_energy_eV_per_atom": -0.439, "structure_is_from": "the Materials Project"}, {"formula": "Bi2Te2Se", "space_group": "R-3m", "share_of_atoms": 0.5, "formation_energy_eV_per_atom": -0.343, "structure_is_from": "the Materials Project"}], "energy_above_that_mixture_meV_per_atom": 110}, "measured": ["Measured on Bi2TeSe2 (alloy, R-3m): band gap 0.25 eV (ARPES at 10-80 K).", "Measured on Bi2Se2Te (tetradymite structure, R-3m): density 7.94 g/cm³ (from X-ray cell).", "Measured on Bi2TeSe2 (R-3m): formation enthalpy -0.265 eV/atom.", "Measured on Bi2TeSe2 (R-3m): formation enthalpy -128 kJ/mol.", "Measured on Bi2TeSe2 (R-3m): formation enthalpy -128 kJ/mol, or -0.265 eV/atom.", "Measured on Bi2TeSe2 (R-3m): volume 29.43 Å³/atom (diffraction)."], "notes_on_the_results": {"notes": ["The values with spin–orbit coupling rest on a further run, with no atom moved. All the others leave it out. In our tests on four compounds of Pb, formation energies lay 0.12 eV per atom below measured enthalpies on average without the coupling, and 0.03 below with it. Its states at the Fermi level have no value with spin–orbit coupling, since the mesh of k-points doesn't resolve so few.", "With a gap as narrow as this crystal's, r²SCAN+rVV10 can put the wrong valley lowest, as it does in Ge.", "Through its 2 Te and 4 Se, Bi shares edges with 7 Bi, and corners with 4 Bi (Bi–Se/Te–Bi 173 to 180°).", "Another structure of this formula, one from the Materials Project in space group R3m, lies 109 meV per atom below the crystal. That structure has a formation energy of −0.390 eV per atom and 30.9 Å³ per atom, and is listed with 5 atoms in its primitive cell. On its own mesh of k-points, that structure's gap is 0.6 eV in r²SCAN+rVV10 (a full calculation, which looks between those k-points, may find it up to 1 eV narrower, or closed).", "No moments survive from a start with parallel spins.", "The band gap is direct, at the zone-boundary point k = (0.5, 0.5, 0). Here k is in the reciprocal axes of the conventional cell.", "With spin–orbit coupling it has no gap, as the valence and conduction bands overlap by at least 0.09 eV."]}, "run_times": {"relaxation_and_ground_state": ["The learned potential PET-MAD, first guess at the structure, which DFT may not use (5 atoms): 12 s on 4 vCPUs (AMD EPYC).", "r²SCAN+rVV10 single point, 3 runs (5 atoms): from 8 s (72 k-points) to 12 s (48 k-points, spin-polarised) on 4 vCPUs (AMD EPYC), summing to 30 s.", "r²SCAN+rVV10 relaxation (5 atoms, 48 k-points, 7 steps): 15 s on 4 vCPUs (AMD EPYC).", "r²SCAN+rVV10 relaxation (5 atoms, 240 k-points, 6 steps): 10 s on 16 vCPUs (AMD EPYC).", "r²SCAN+rVV10 single point with band energies (5 atoms, 144 k-points, bands at 165 k-points): 7 s on 16 vCPUs (AMD EPYC).", "r²SCAN+rVV10 single point with band energies (5 atoms, 144 k-points, bands at 36 k-points): 9 s on 4 vCPUs (AMD EPYC).", "r²SCAN+rVV10+SOC single point with band energies (5 atoms, 72 k-points, bands at 11 k-points): 17 s on 4 vCPUs (AMD EPYC).", "r²SCAN+rVV10+SOC single point with band energies (5 atoms, 72 k-points, with a search for the band edges over many further k-points): 21 s on 16 vCPUs (AMD EPYC).", "r²SCAN+rVV10+SOC single point with density of states (5 atoms, 135 k-points, 1,080-point k-mesh for the density of states): 20 s on 16 vCPUs (AMD EPYC).", "Together these used 21 vCPU-minutes."]}}